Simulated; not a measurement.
{"formula": "Fe2MnGa", "space_group": "Immm", "property": "magnetic ground state among collinear orders", "method": {"name": "r²SCAN", "program": "dft", "known_error": "On metals of V to Ni other than oxides and halides in our tests, it told rightly whether a magnet has a net moment or is an antiferromagnet in 82 of 96, made strong magnets' net moments 14% too large on average, and gave moments to 13 of 22 that have no magnetic order. Its competing phases and elements may have used any of our builds. Put on one zero, their energies agreed within 0.13 meV per atom in nine of ten, but about one magnetic run in fifty ended in another state."}, "notes": ["The moments are spins alone, and a site's is that within a sphere whose radius is about 0.4 of its atom's shortest bond.", "Moments that are too large can reverse the polarisation's sign, as they do in iron.", "r²SCAN puts the magnetic metals Cr, Fe and Co too low in energy beside many of their compounds, so one that has been made can seem unstable, most of all where that element is among its competing phases.", "In our tests r²SCAN made most magnetic metals' net moments too large, a few by over half. A weak moment can be several times too large, and even a large one may not be real."], "caution": "Some of these results are doubtful; see the notes after them.", "values": {"magnetic_order": "ferromagnetic", "kind_of_order_is_decided_in_this_method": false, "net_moment_μB_per_formula_unit": 8.44, "magnetisation_T": 1.92, "site_moments_μB": {"Fe": 2.75, "Mn": 3.32, "Ga": -0.13}, "spin_polarisation_at_fermi_level_percent": -41, "list_of_orders": [{"order": "parallel spins", "energy_meV_per_magnetic_atom": 0}, {"order": "spins opposed in none of the Fe–Fe pairs at 2.55 Å, half of the Fe–Mn pairs at 2.58 Å and half at 2.83 Å", "energy_meV_per_magnetic_atom": 12.3}, {"order": "Fe opposed to Mn (spins opposed in none of the Fe–Fe pairs at 2.55 Å, all of the Fe–Mn pairs at 2.58 Å and all at 2.83 Å)", "energy_meV_per_magnetic_atom": 51}, {"order": "spins opposed in all of the Fe–Fe pairs at 2.55 Å, none of the Fe–Mn pairs at 2.58 Å and all at 2.83 Å (2.0 μB on Fe)", "energy_meV_per_magnetic_atom": 240}]}, "structure": {"cell": {"a": 3.186, "b": 3.972, "c": 8.094}, "sites": [["Fe", "4i", 0, 0, 0.2513], ["Mn", "2b", 0, 0.5, 0.5], ["Ga", "2d", 0.5, 0, 0.5]], "relaxed_in": "r²SCAN", "starting_structure": "a calculated one from the Alexandria database"}, "ground_state": {"method": "r²SCAN", "program": "dft", "energy_above_hull_meV_per_atom": 78}, "notes_on_the_results": {"notes": ["By their coarse meshes of k-points, the list's energies can be several meV off.", "The polarisation is averaged over about 0.1 eV, and is negative since it favours the minority spin.", "The crystal's relaxation began in space group C2/m with 4 atoms in the primitive cell, and ended within 0.03 Å of the higher symmetry of space group Immm.", "The magnetic order is undecided, since the lowest states are too close to rank with confidence. One of them has opposed spins and no net moment, and the values are for another.", "This is the lowest state found from 17 collinear starts. The list's distances and energies, per Fe or Mn atom, are from rougher runs with fewer k-points, on the structure relaxed from parallel spins. With the two compared states relaxed and with the full k-points, the best other state lies 1.5 meV per Fe or Mn atom higher. The list leaves out further states, from +124 up.", "The best other state, which lay at +12.3 meV per Fe or Mn atom in the rougher runs, has relaxed into a structure that differs from the ground state's by a strain of up to 4.0% and shifts of up to 0.03 Å. A start with parallel spins that is relaxed from there reaches no clearly lower form."]}}